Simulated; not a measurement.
{"formula": "SrYBO4", "space_group": "P2_1/m", "property": "lattice thermal conductivity", "of": {"temperature_K": 600}, "method": {"name": "the phonons' Boltzmann equation by relaxation times, with three-phonon and isotope scattering, and wave-like tunnelling between branches, on forces from r²SCAN", "program": "The DFT code and phono3py 4.13, with our own scripts for the force constants", "known_error": "In our tests near 300 K, some in PBEsol, crystals that were too anharmonic for this method or had imaginary modes came out at 0.3 to 4 times the measured value."}, "notes": ["The crystal is taken as perfectly ordered, and any mixing of its elements on one kind of site, as in a solid solution, would usually lower the conductivity, and greatly if their masses differ widely.", "An element's sites are numbered in the order in which the structure lists them.", "Wavevectors q are in the reciprocal axes of the conventional cell.", "The remaining notes are on the crystal's structure and ground state.", "The gap in r²SCAN is typically 20 to 30% too narrow, by our tests."], "caution": "Some of these results are doubtful; see the notes after them.", "values": {"conductivity_W_per_m_K": null}, "structure": {"cell": {"a": 5.016, "b": 5.213, "c": 6.773, "beta": 108.11}, "sites": [["Sr", "2e", 0.2023, 0.25, 0.4256], ["Y", "2e", 0.2826, 0.25, 0.961], ["B", "2e", 0.714, 0.25, 0.8051], ["O", "2e", 0.8728, 0.25, 0.0358], ["O", "2e", 0.9048, 0.25, 0.6759], ["O", "4f", 0.4723, 0.5226, 0.2348]], "relaxed_in": "r²SCAN", "starting_structure": "a calculated one from the Alexandria database"}, "ground_state": {"method": "r²SCAN", "program": "dft", "energy_above_hull_meV_per_atom": 62, "magnetic_order": "none"}, "notes_on_the_results": {"notes": ["The conductivity isn't settled, since the fitted force constants give imaginary phonons, among them one of 15i cm⁻¹ at q = (2/7, 0, −1/5) (in the Brillouin zone of P2_1/m), moving the atoms mostly along b, with 49% of its kinetic energy on Y and 45% on O (32% on O1 and 12% on O3), so the crystal may be unstable at 0 K in this method, though the error from the fit or the k-points can be as large in a soft mode.", "With the imaginary modes simply left out, phono3py gives 1.4 W/(m K) at 600 K, as a mean over directions, with principal values from 1.0 to 1.5. That is by relaxation times and tunnelling, and without four-phonon scattering. It may be far off, and counts as no value. In our test in DFT, five real crystals with modes of up to 110i cm⁻¹ came out at 0.3 to 1.9 times their measured conductivities.", "Its harmonic spectrum, by frozen waves, leaves it unsettled whether any mode is imaginary. The lowest came out at 13i cm⁻¹ at q = (1/4, 0, −1/8).", "The remaining notes are on the crystal's structure and ground state.", "The crystal lies 62 meV per atom above another structure of this formula, one built by analogy with a form of CaYBO₄, in space group Pnma."]}, "run_times": {"this_property": ["Drawing of randomly displaced supercells: 2 s on 4 vCPUs (AMD EPYC).", "r²SCAN single point, 36 runs: from 19 s (42 atoms, 6 k-points) to 57 s (70 atoms, 4 k-points) on 4 vCPUs (Intel Xeon), summing to 22 min.", "r²SCAN single point, 68 runs: from 6 s (56 atoms, 2×2×2 k-mesh) to 40 s (70 atoms, 2×2×2 k-mesh) on 16 vCPUs (Intel Xeon), summing to 15 min.", "r²SCAN DFPT permittivity and Born charges with their ground state (14 atoms, 60 k-points, further k-points of its own for the field's response): 15 s on 16 vCPUs (Intel Xeon).", "phono3py, harmonic phonons, after a fit of force constants to given forces (14 atoms, 567 q-points): 86 s on 16 vCPUs (Intel Xeon).", "phono3py, phonon Boltzmann transport by relaxation times with three-phonon scattering, after a fit of force constants to given forces (14 atoms, 567 q-points): 4.2 min on 16 vCPUs (Intel Xeon).", "Together these used 7.1 vCPU-hours."]}}